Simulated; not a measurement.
{"series": "Permittivity and gap: rutile TiO₂ with 2 Al for Ti and 1 O vacancy in 8 formula units, in the lowest arrangement found, as a (101) film strained 50% of the way to the lattice of an electrode", "what_changes": "the electrode", "about": "These values are gathered from the members' own records, and the series may have further members that aren't given here. A pair of members is compared in the methods that have both. The methods disagree on it if two put it in opposite orders, each by more than any stated margin, and it's otherwise too close to tell if one is within that margin. Signs are counted likewise. A percentage is null where the mean size is within the margin. Agreement between methods doesn't show that they're right.", "quantities": [{"quantity": "1000 over the static permittivity normal to the film", "methods_and_checks": ["DFT in VASP at 0 K, in small ordered cells, from structures that the learned potential PET-MAD proposed. Each functional has its own relaxations. A ferroelectric cell's permittivity is that of one frozen domain. So a dopant or strain that makes it more polar can lower it here, and yet raise it at room temperature, by bringing the Curie point nearer. No such permittivity has a check against measurements. Of the checks against measurements that bear on such cells, r²SCAN+rVV10 passed 1 and missed 4, as the members' records say. It missed the check of changes with doping and alloying. A doped cell is one arrangement in one shape of cell, either of which can decide the sign of a change. Undoped rutile TiO₂ is much too soft here. Its permittivity in r²SCAN+rVV10 is about 270 along a and 440 along c, against a measured 90 and 167 at room temperature, and 115 and 251 at 4 K (Samara and Peercy). So it probably turns polar too readily with strain or dopants. In PBEsol even the stress-free crystal distorts, by its vibration at (½, ½, ¼), which the real one doesn't."], "members": [{"member": "IrO₂", "note": "As the cell repeats, its added Al atoms form endless sheets of sites under 4.7 Å apart. By formal charges, its ions' shifts give a polarisation in µC/cm² of 12.3 in r²SCAN+rVV10, 13.5 in PBEsol and 11.4 in the LDA. Since the film keeps the shear of its dopants' order, lengths in its plane differ by up to 1.2% in r²SCAN+rVV10 from those of an unsheared film on that electrode, whose permittivity could differ by tens of percent. Its own record lists a doubt.", "r²SCAN+rVV10": 16.8, "PBEsol": 14.8, "LDA": 16.8}, {"member": "MoO₂", "note": "As the cell repeats, its added Al atoms form endless sheets of sites under 4.7 Å apart. By formal charges, its ions' shifts give a polarisation in µC/cm² of 16.1 in r²SCAN+rVV10, 17.1 in PBEsol and 15 in the LDA. Since the film keeps the shear of its dopants' order, lengths in its plane differ by up to 1.3% in r²SCAN+rVV10 from those of an unsheared film on that electrode, whose permittivity could differ by tens of percent. Its own record lists a doubt.", "r²SCAN+rVV10": 16.1, "PBEsol": 14.0, "LDA": 16.2}, {"member": "RuO₂", "note": "As the cell repeats, its added Al atoms form endless sheets of sites under 4.7 Å apart. By formal charges, its ions' shifts give a polarisation in µC/cm² of 12.1 in r²SCAN+rVV10, 13.2 in PBEsol and 11.1 in the LDA. Since the film keeps the shear of its dopants' order, lengths in its plane differ by up to 1.2% in r²SCAN+rVV10 from those of an unsheared film on that electrode, whose permittivity could differ by tens of percent. Its own record lists a doubt.", "r²SCAN+rVV10": 16.9, "PBEsol": 14.9, "LDA": 17.0}, {"member": "SnO₂", "note": "As the cell repeats, its added Al atoms form endless sheets of sites under 4.7 Å apart. By formal charges, its ions' shifts give a polarisation in µC/cm² of 16.3 in r²SCAN+rVV10, 17.8 in PBEsol and 15.4 in the LDA. Since the film keeps the shear of its dopants' order, lengths in its plane differ by up to 1.2% in r²SCAN+rVV10 from those of an unsheared film on that electrode, whose permittivity could differ by tens of percent. Its own record lists a doubt.", "r²SCAN+rVV10": 15.2, "PBEsol": 12.9, "LDA": 15.2}], "agreement": {"margin": 0.4, "all methods": {"on_each_member's_sign": {"agree": 4, "disagree": 0}, "on_each_pair's_order": {"agree": 5, "disagree": 0, "too_close_to_tell": 1}}, "PBEsol against r²SCAN+rVV10": {"on_each_member's_sign": {"agree": 4, "disagree": 0}, "on_each_pair's_order": {"agree": 5, "disagree": 0, "too_close_to_tell": 1}, "mean_difference": -2.1, "mean_absolute_difference_as_percent_of_the_mean_size": 12.9, "mean_absolute_difference_in_changes_between_members_as_percent_of_their_mean_size": 17.2}, "LDA against r²SCAN+rVV10": {"on_each_member's_sign": {"agree": 4, "disagree": 0}, "on_each_pair's_order": {"agree": 5, "disagree": 0, "too_close_to_tell": 1}, "mean_difference": 0.05, "mean_absolute_difference_as_percent_of_the_mean_size": 0.3, "mean_absolute_difference_in_changes_between_members_as_percent_of_their_mean_size": 6.9}}}, {"quantity": "1000 over the mean static permittivity", "methods_and_checks": ["DFT in VASP at 0 K, in small ordered cells, from structures that the learned potential PET-MAD proposed. Each functional has its own relaxations. A ferroelectric cell's permittivity is that of one frozen domain. So a dopant or strain that makes it more polar can lower it here, and yet raise it at room temperature, by bringing the Curie point nearer. No such permittivity has a check against measurements. Of the checks against measurements that bear on such cells, r²SCAN+rVV10 passed 1 and missed 4, as the members' records say. It missed the check of changes with doping and alloying. A doped cell is one arrangement in one shape of cell, either of which can decide the sign of a change. Undoped rutile TiO₂ is much too soft here. Its permittivity in r²SCAN+rVV10 is about 270 along a and 440 along c, against a measured 90 and 167 at room temperature, and 115 and 251 at 4 K (Samara and Peercy). So it probably turns polar too readily with strain or dopants. In PBEsol even the stress-free crystal distorts, by its vibration at (½, ½, ¼), which the real one doesn't."], "members": [{"member": "IrO₂", "note": "As the cell repeats, its added Al atoms form endless sheets of sites under 4.7 Å apart. By formal charges, its ions' shifts give a polarisation in µC/cm² of 12.3 in r²SCAN+rVV10, 13.5 in PBEsol and 11.4 in the LDA. Since the film keeps the shear of its dopants' order, lengths in its plane differ by up to 1.2% in r²SCAN+rVV10 from those of an unsheared film on that electrode, whose permittivity could differ by tens of percent. Its own record lists a doubt.", "r²SCAN+rVV10": 23.5, "PBEsol": 21.8, "LDA": 22.8}, {"member": "MoO₂", "note": "As the cell repeats, its added Al atoms form endless sheets of sites under 4.7 Å apart. By formal charges, its ions' shifts give a polarisation in µC/cm² of 16.1 in r²SCAN+rVV10, 17.1 in PBEsol and 15 in the LDA. Since the film keeps the shear of its dopants' order, lengths in its plane differ by up to 1.3% in r²SCAN+rVV10 from those of an unsheared film on that electrode, whose permittivity could differ by tens of percent. Its own record lists a doubt.", "r²SCAN+rVV10": 22.2, "PBEsol": 20.1, "LDA": 21.9}, {"member": "RuO₂", "note": "As the cell repeats, its added Al atoms form endless sheets of sites under 4.7 Å apart. By formal charges, its ions' shifts give a polarisation in µC/cm² of 12.1 in r²SCAN+rVV10, 13.2 in PBEsol and 11.1 in the LDA. Since the film keeps the shear of its dopants' order, lengths in its plane differ by up to 1.2% in r²SCAN+rVV10 from those of an unsheared film on that electrode, whose permittivity could differ by tens of percent. Its own record lists a doubt.", "r²SCAN+rVV10": 23.6, "PBEsol": 22.0, "LDA": 23.0}, {"member": "SnO₂", "note": "As the cell repeats, its added Al atoms form endless sheets of sites under 4.7 Å apart. By formal charges, its ions' shifts give a polarisation in µC/cm² of 16.3 in r²SCAN+rVV10, 17.8 in PBEsol and 15.4 in the LDA. Since the film keeps the shear of its dopants' order, lengths in its plane differ by up to 1.2% in r²SCAN+rVV10 from those of an unsheared film on that electrode, whose permittivity could differ by tens of percent. Its own record lists a doubt.", "r²SCAN+rVV10": 20.9, "PBEsol": 18.3, "LDA": 20.5}], "agreement": {"margin": 0.4, "all methods": {"on_each_member's_sign": {"agree": 4, "disagree": 0}, "on_each_pair's_order": {"agree": 5, "disagree": 0, "too_close_to_tell": 1}}, "PBEsol against r²SCAN+rVV10": {"on_each_member's_sign": {"agree": 4, "disagree": 0}, "on_each_pair's_order": {"agree": 5, "disagree": 0, "too_close_to_tell": 1}, "mean_difference": -2.0, "mean_absolute_difference_as_percent_of_the_mean_size": 8.9, "mean_absolute_difference_in_changes_between_members_as_percent_of_their_mean_size": 36.2}, "LDA against r²SCAN+rVV10": {"on_each_member's_sign": {"agree": 4, "disagree": 0}, "on_each_pair's_order": {"agree": 5, "disagree": 0, "too_close_to_tell": 1}, "mean_difference": -0.5, "mean_absolute_difference_as_percent_of_the_mean_size": 2.2, "mean_absolute_difference_in_changes_between_members_as_percent_of_their_mean_size": 14.9}}}, {"quantity": "the permittivity between fields of ±1 MV/cm normal to the film", "methods_and_checks": ["DFT in VASP at 0 K, in small ordered cells, from structures that the learned potential PET-MAD proposed. Each functional has its own relaxations. Of the checks against measurements that bear on such cells, r²SCAN+rVV10 passed none and missed 1, as the members' records say. A doped cell is one arrangement in one shape of cell, either of which can decide the sign of a change."], "members": [{"member": "IrO₂", "note": "As the cell repeats, its added Al atoms form endless sheets of sites under 4.7 Å apart. Since the film keeps the shear of its dopants' order, lengths in its plane differ by up to 1.2% in r²SCAN+rVV10 from those of an unsheared film on that electrode, whose permittivity could differ by tens of percent. Its own record lists a doubt.", "r²SCAN+rVV10": 58.8, "PBEsol": 66.5, "LDA": 58.7}, {"member": "MoO₂", "note": "As the cell repeats, its added Al atoms form endless sheets of sites under 4.7 Å apart. Since the film keeps the shear of its dopants' order, lengths in its plane differ by up to 1.3% in r²SCAN+rVV10 from those of an unsheared film on that electrode, whose permittivity could differ by tens of percent. Its own record lists a doubt.", "r²SCAN+rVV10": 61.4, "PBEsol": 70.1, "LDA": 60.6}, {"member": "RuO₂", "note": "As the cell repeats, its added Al atoms form endless sheets of sites under 4.7 Å apart. Since the film keeps the shear of its dopants' order, lengths in its plane differ by up to 1.2% in r²SCAN+rVV10 from those of an unsheared film on that electrode, whose permittivity could differ by tens of percent. Its own record lists a doubt.", "r²SCAN+rVV10": 58.4, "PBEsol": 65.9, "LDA": 58.2}, {"member": "SnO₂", "note": "As the cell repeats, its added Al atoms form endless sheets of sites under 4.7 Å apart. Since the film keeps the shear of its dopants' order, lengths in its plane differ by up to 1.2% in r²SCAN+rVV10 from those of an unsheared film on that electrode, whose permittivity could differ by tens of percent. Its own record lists a doubt.", "r²SCAN+rVV10": 64.8, "PBEsol": 75.5, "LDA": 64.6}], "agreement": {"margin": 1.9, "all methods": {"on_each_member's_sign": {"agree": 4, "disagree": 0}, "on_each_pair's_order": {"agree": 4, "disagree": 0, "too_close_to_tell": 2}}, "PBEsol against r²SCAN+rVV10": {"on_each_member's_sign": {"agree": 4, "disagree": 0}, "on_each_pair's_order": {"agree": 5, "disagree": 0, "too_close_to_tell": 1}, "mean_difference": 8.65, "mean_absolute_difference_as_percent_of_the_mean_size": 14.2, "mean_absolute_difference_in_changes_between_members_as_percent_of_their_mean_size": 48.6}, "LDA against r²SCAN+rVV10": {"on_each_member's_sign": {"agree": 4, "disagree": 0}, "on_each_pair's_order": {"agree": 4, "disagree": 0, "too_close_to_tell": 2}, "mean_difference": -0.325, "mean_absolute_difference_as_percent_of_the_mean_size": 0.5, "mean_absolute_difference_in_changes_between_members_as_percent_of_their_mean_size": 9.6}}}, {"quantity": "the gap, in eV", "methods_and_checks": ["DFT in VASP at 0 K, in small ordered cells, from structures that the learned potential PET-MAD proposed. Each functional has its own relaxations, but for the hybrids and any G₀W₀, which are on the r²SCAN+rVV10 structures. Of the checks against measurements that bear on such cells, HSE06 passed 1 and missed none, as the members' records say. A doped cell is one arrangement in one shape of cell, either of which can decide the sign of a change."], "members": [{"member": "IrO₂", "note": "As the cell repeats, its added Al atoms form endless sheets of sites under 4.7 Å apart. Since the film keeps the shear of its dopants' order, lengths in its plane differ by up to 1.2% in r²SCAN+rVV10 from those of an unsheared film on that electrode, whose permittivity could differ by tens of percent. Its own record lists a doubt.", "r²SCAN+rVV10": 2.57, "PBEsol": 2.17, "LDA": 2.14, "HSE06": 3.8, "dielectric-dependent hybrid": 3.78}, {"member": "MoO₂", "note": "As the cell repeats, its added Al atoms form endless sheets of sites under 4.7 Å apart. Since the film keeps the shear of its dopants' order, lengths in its plane differ by up to 1.3% in r²SCAN+rVV10 from those of an unsheared film on that electrode, whose permittivity could differ by tens of percent. Its own record lists a doubt.", "r²SCAN+rVV10": 2.56, "PBEsol": 2.18, "LDA": 2.13, "HSE06": 3.78, "dielectric-dependent hybrid": 3.82}, {"member": "RuO₂", "note": "As the cell repeats, its added Al atoms form endless sheets of sites under 4.7 Å apart. Since the film keeps the shear of its dopants' order, lengths in its plane differ by up to 1.2% in r²SCAN+rVV10 from those of an unsheared film on that electrode, whose permittivity could differ by tens of percent. Its own record lists a doubt.", "r²SCAN+rVV10": 2.57, "PBEsol": 2.18, "LDA": 2.14, "HSE06": 3.81, "dielectric-dependent hybrid": 3.78}, {"member": "SnO₂", "note": "As the cell repeats, its added Al atoms form endless sheets of sites under 4.7 Å apart. Since the film keeps the shear of its dopants' order, lengths in its plane differ by up to 1.2% in r²SCAN+rVV10 from those of an unsheared film on that electrode, whose permittivity could differ by tens of percent. Its own record lists a doubt.", "r²SCAN+rVV10": 2.54, "PBEsol": 2.17, "LDA": 2.11, "HSE06": 3.77, "dielectric-dependent hybrid": 3.8}], "agreement": {"margin": 0.02, "all methods": {"on_each_member's_sign": {"agree": 4, "disagree": 0}, "on_each_pair's_order": {"agree": 0, "disagree": 1, "too_close_to_tell": 5}}, "PBEsol against r²SCAN+rVV10": {"on_each_member's_sign": {"agree": 4, "disagree": 0}, "on_each_pair's_order": {"agree": 0, "disagree": 0, "too_close_to_tell": 6}, "mean_difference": -0.385, "mean_absolute_difference_as_percent_of_the_mean_size": 15.0, "mean_absolute_difference_in_changes_between_members_as_percent_of_their_mean_size": null}, "LDA against r²SCAN+rVV10": {"on_each_member's_sign": {"agree": 4, "disagree": 0}, "on_each_pair's_order": {"agree": 2, "disagree": 0, "too_close_to_tell": 4}, "mean_difference": -0.43, "mean_absolute_difference_as_percent_of_the_mean_size": 16.8, "mean_absolute_difference_in_changes_between_members_as_percent_of_their_mean_size": null}, "HSE06 against r²SCAN+rVV10": {"on_each_member's_sign": {"agree": 4, "disagree": 0}, "on_each_pair's_order": {"agree": 2, "disagree": 0, "too_close_to_tell": 4}, "mean_difference": 1.23, "mean_absolute_difference_as_percent_of_the_mean_size": 48.0, "mean_absolute_difference_in_changes_between_members_as_percent_of_their_mean_size": null}, "dielectric-dependent hybrid against r²SCAN+rVV10": {"on_each_member's_sign": {"agree": 4, "disagree": 0}, "on_each_pair's_order": {"agree": 0, "disagree": 0, "too_close_to_tell": 6}, "mean_difference": 1.23, "mean_absolute_difference_as_percent_of_the_mean_size": 48.2, "mean_absolute_difference_in_changes_between_members_as_percent_of_their_mean_size": null}}}]}